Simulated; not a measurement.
{"formula": "RbAlAs2O7", "space_group": "P-1", "property": "electronic permittivity and Born charges", "method": {"name": "HSE06 perturbation theory, with the ions held, on the structure from r²SCAN", "program": "dft", "known_error": "In our tests of HSE06 on 19 crystals without moments, the electronic permittivity was typically 2% from the measured one, and at worst 35% too low."}, "notes": ["The indices and the reflectance, at normal incidence, hold well below the gap and above the vibrations, and the polarisability is by Clausius and Mossotti's relation. A single permittivity is a mean over directions, and the single index and the reflectance follow from the mean electronic permittivity. The principal indices are listed lowest first, and the birefringence is their spread.", "Tensors have x along a and y in the plane of a and b, and a Born tensor is that of the atom at its site's listed position, with a row for each direction of the field. An element's sites are numbered in the structure's order.", "The structure's stability wasn't tested in HSE06.", "The remaining notes are on the crystal's structure and ground state.", "The gap in r²SCAN is typically 20 to 30% too narrow, by our tests."], "caution": "Some of these results are doubtful; see the notes after them.", "values": {"electronic_permittivity": 2.72, "refractive_index": 1.65, "principal_refractive_indices": [1.62, 1.659, 1.663], "birefringence": 0.043, "reflectance_below_the_gap": 0.06, "electronic_polarisability_Å3_per_formula_unit": 13.3, "electronic_permittivity_tensor": [[2.7, 0.05, -0.05], [0.05, 2.73, 0.03], [-0.05, 0.03, 2.71]], "born_charges_e": [{"site": "Rb1", "mean": 1.28, "tensor": [[1.3, -0.01, 0.16], [-0.03, 1.37, -0.02], [0.17, 0.06, 1.15]]}, {"site": "Rb2", "mean": 1.28, "tensor": [[1.32, 0.04, 0.06], [0, 1.32, 0.25], [-0.03, 0.13, 1.2]]}, {"site": "Al", "mean": 3.52, "tensor": [[3.47, -0.3, -0.37], [-0.14, 3.42, 0.11], [0.43, 0.02, 3.67]]}, {"site": "As1", "mean": 3.41, "tensor": [[3.64, 0.51, -0.43], [0.21, 3.17, -0.32], [-0.29, 0.1, 3.42]]}, {"site": "As2", "mean": 3.42, "tensor": [[3.09, 0.14, 0.06], [0.4, 3.84, 0.2], [-0.46, -0.18, 3.33]]}, {"site": "O1", "mean": -1.7, "tensor": [[-2.43, -0.37, -0.06], [-0.38, -1.33, -0.18], [-0.16, -0.18, -1.33]]}, {"site": "O2", "mean": -1.65, "tensor": [[-1.27, 0.13, 0.17], [0.13, -1.21, -0.23], [0.02, -0.35, -2.46]]}, {"site": "O3", "mean": -1.71, "tensor": [[-1.93, -0.75, 0.41], [-0.75, -1.87, 0.62], [0.39, 0.6, -1.35]]}, {"site": "O4", "mean": -1.57, "tensor": [[-1.43, 0.39, -0.24], [0.19, -1.95, 0.18], [-0.25, 0.24, -1.34]]}, {"site": "O5", "mean": -1.59, "tensor": [[-2.13, 0.2, 0.22], [0.32, -1.39, -0.06], [0.18, -0.06, -1.26]]}, {"site": "O6", "mean": -1.74, "tensor": [[-1.14, 0.06, -0.03], [0.11, -2.77, -0.44], [-0.07, -0.33, -1.3]]}, {"site": "O7", "mean": -1.67, "tensor": [[-1.18, -0.03, 0.17], [-0.07, -1.28, -0.01], [0.15, 0.06, -2.55]]}]}, "structure": {"cell": {"a": 6.264, "b": 6.351, "c": 8.261, "alpha": 96.6, "beta": 103.98, "gamma": 102.7}, "sites": [["Rb", "1a", 0, 0, 0], ["Rb", "1b", 0, 0, 0.5], ["Al", "2i", 0.3762, 0.6859, 0.2288], ["As", "2i", 0.1766, 0.472, 0.8139], ["As", "2i", 0.4919, 0.2427, 0.3364], ["O", "2i", 0.0909, 0.677, 0.2712], ["O", "2i", 0.2258, 0.6457, 0.9922], ["O", "2i", 0.2238, 0.6381, 0.66], ["O", "2i", 0.3272, 0.3791, 0.2231], ["O", "2i", 0.3356, 0.2925, 0.8141], ["O", "2i", 0.4221, 0.9896, 0.2283], ["O", "2i", 0.4705, 0.2538, 0.5333]], "relaxed_in": "r²SCAN", "starting_structure": "a measured one from the Crystallography Open Database"}, "ground_state": {"method": "r²SCAN", "program": "dft", "energy_above_hull_meV_per_atom": 0, "magnetic_order": "none"}, "notes_on_the_results": {"notes": ["Those differ slightly, which adds to the error of any difference between the runs, and can by itself fail a check.", "The field's k-mesh was a little too coarse. So HSE06's response is corrected by two thirds of the change that r²SCAN shows from that mesh to a converged one, since HSE06's electronic permittivity changed by about that share in our tests. Uncorrected, the mean electronic permittivity is 2.71."]}, "run_times": {"this_property": ["HSE06 single point (22 atoms, 12 k-points): 13 s on 16 vCPUs (AMD EPYC).", "HSE06 DFPT permittivity and Born charges with their ground state (22 atoms, 12 k-points): 9.5 min on 16 vCPUs (AMD EPYC).", "r²SCAN DFPT permittivity and Born charges with their ground state (22 atoms, 12 k-points): 52 s on 16 vCPUs (AMD EPYC).", "r²SCAN DFPT permittivity and Born charges with their ground state (22 atoms, 40 k-points, further k-points of its own for the field's response): 25 s on 16 vCPUs (AMD EPYC).", "Together these used 2.9 vCPU-hours."]}}